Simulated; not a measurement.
{"formula": "GaAs", "space_group": "F-43m", "property": "a first look at the phonon spectrum and its stability", "method": {"name": "harmonic phonons in a learned potential, starting from the crystal as relaxed in r²SCAN", "program": "the learned potential PET-OMat", "settings": {"potential": "PET-OMat"}, "run_in": "PET-OMat", "by_quantity": ["standard entropy: PET-OMat, harmonic, on a structure that the potential relaxed and DFT didn't, at 298 K", "heat capacity: PET-OMat, harmonic, at constant volume, on a structure that the potential relaxed and DFT didn't, at 298 K", "highest phonon at Γ without LO–TO splitting: PET-OMat, harmonic, on a structure that the potential relaxed and DFT didn't"], "in_general": "The potential, and not DFT, relaxes the crystal. Force constants come from moving each atom in a supercell. A potential has no electric fields or spins, so the LO–TO splitting is missing. In PET-MAD, 14 of 217 non-magnetic crystals known at room temperature have imaginary modes, and nine in ten of the stable ones' entropies lie within 8% of measured ones (CRC Handbook; Robie and Hemingway, 1995). The potential gives the forces, and no DFT is run. Our own scripts relax the crystal, and find the force constants and frequencies at the calculated wavevectors. phonopy interpolates, and the scripts sum over its modes."}, "notes": ["Dispersion: every mode's frequency in cm⁻¹ along three lines from Γ, in the reciprocal axes of the conventional cell, up to the wave that doubles the primitive cell. A point with * is interpolated."], "values": {"has_no_imaginary_phonon_by_a_learned_potential": true, "lowest_optical_phonon_at_Γ_(negative_if_imaginary)_by_a_learned_potential_in_cm⁻¹": 252, "highest_phonon_at_Γ_without_the_LO_shift_by_a_learned_potential_in_cm⁻¹": 252, "lowest_phonon_among_the_waves_that_double_the_cell_(negative_if_imaginary)_by_a_learned_potential_in_cm⁻¹": 56, "most_imaginary_phonon_(negative_or_0_if_there_is_none)_by_a_learned_potential_in_cm⁻¹": 0, "top_of_the_phonon_spectrum_by_a_learned_potential_in_cm⁻¹": 261, "mean_phonon_frequency_by_a_learned_potential_in_cm⁻¹": 168, "ratio_of_the_lowest_phonon_gap's_upper_edge_to_its_lower_(1_if_there_is_no_gap)_by_a_learned_potential": 1, "zero-point_energy_by_a_learned_potential_in_meV_per_atom": 31.3, "vibrational_entropy_at_298_K_by_a_learned_potential_in_J/(K·mol_of_atoms)": 34.2, "harmonic_heat_capacity_at_298_K_by_a_learned_potential_in_J/(K·mol_of_atoms)": 23.4}, "structure": {"cell": {"a": 5.666}, "sites": [["Ga", "4a", 0, 0, 0], ["As", "4c", 0.25, 0.25, 0.25]], "relaxed_in": "r²SCAN", "starting_structure": "a measured one from the Crystallography Open Database"}, "notes_on_the_results": {"notes": ["Harmonic phonons in the learned potential PET-OMat, which learned PBE, from moving each atom in a supercell at least 16 Å across. The potential itself relaxed the crystal, to 23.82 Å³ per atom, and every value here is for that structure, which DFT didn't relax. The potential has no electric fields, so a polar insulator's LO–TO splitting is missing, and the top of its spectrum may be too low.", "Stability: no mode is imaginary at the wavevectors that were calculated, and the interpolation finds none between them, though it can miss a weak instability to a uniform strain.", "At Γ the optical modes are at 252 (×3) cm⁻¹. The whole spectrum's top is 261 cm⁻¹.", "On the zone's boundary, where a wave doubles the cell, the lowest mode at each point is 56 cm⁻¹ at L and 71 cm⁻¹ at X. The softest has 52% of its kinetic energy on Ga and 48% on As, and moves the atoms mostly across the wavevector.", "The spectrum has no gap wider than 6 cm⁻¹.", "The mean frequency is 168 cm⁻¹. By element it is 161 for Ga and 176 for As. At 298 K the root-mean-square displacement along one axis is 0.103 Å for Ga and 0.093 Å for As.", "The zero-point energy is 31.3 meV per atom, and the vibrational free energy, with it, is −24 meV per atom at 298 K, −160 at 600 K and −400 at 1000 K. At 298 K the entropy is 34.2 and the heat capacity at constant volume 23.4 J/(K·mol of atoms), which is 94% of 3R. These leave out anharmonicity, thermal expansion and any part of the electrons or spins.", "Along (ζ, 0, 0), ζ = 0: 0 (×3), 252 (×3); ζ = 1/4*: 38 (×2), 65, 247 (×2), 258; ζ = 1/2: 65 (×2), 122, 236 (×2), 260; ζ = 3/4*: 72 (×2), 172, 230 (×2), 245; ζ = 1: 71 (×2), 210, 217, 231 (×2).", "Along (ζ, ζ, 0), ζ = 0: as above; ζ = 1/4*: 40, 59, 91, 245, 246, 256; ζ = 1/2: 69, 95, 148, 217, 236, 251; ζ = 3/4*: 77, 94, 187, 197, 232, 246; ζ = 1: 71 (×2), 210, 217, 231 (×2).", "Along (ζ, ζ, ζ), ζ = 0: as above; ζ = 1/8*: 28 (×2), 63, 249 (×2), 255; ζ = 1/4: 48 (×2), 119, 244 (×2), 254; ζ = 3/8*: 56 (×2), 166, 237, 241 (×2); ζ = 1/2: 56 (×2), 196, 214, 241 (×2)."]}, "run_times": {"this_calculation": ["The learned potential PET-OMat, relaxation, and finite-displacement phonons in a supercell (128 atoms, 12 displacements): 13 s on 4 vCPUs (AMD EPYC).", "phonopy, phonon spectrum and thermal properties from given force constants (2 atoms): 2 s on 4 vCPUs (AMD EPYC).", "phonopy, phonon dispersion from given force constants (2 atoms): 2 s on 4 vCPUs (AMD EPYC).", "Together these used 68 vCPU-seconds."]}}